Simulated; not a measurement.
{"material": "Ti on InP(001)", "family": "semiconductors under one contact", "design": {"semiconductor": "InP", "face": "(001)", "contact": "Ti"}, "name": "Ti on InP(001)", "semiconductor": "InP", "semiconductor_face": "(001)", "contact": "Ti", "contact_structure": "hcp", "contact_space_group": "P6_3/mmc", "spin": "none, so any magnetic order is left out", "terminating_element": null, "segregated_element": null, "method": "Periodic cells of alternating semiconductor and contact, each with two interfaces and its own orientation of the contact, which takes the strain. The learned potential PET-MAD chose each cell's endings and arrangement. Our DFT code then relaxed all but the semiconductor's middle in r²SCAN (PAW, 480 eV). A barrier joins r²SCAN's Fermi level to the bulk's HSE06 band edges through the electrostatic potential in that middle, with spin–orbit coupling in the valence edge. It and the interface energy are means of the cell's two interfaces. The interface energy is against the bulk semiconductor and the strained contact, whose strain energy is the learned potential's, at the chemical potentials given, and against the pure element for any added atoms. A relaxation has settled once its forces are under 0.12 eV/Å and the next step promises under 0.03 eV, or once they are under 0.35 eV/Å and two steps have gained under 0.03 eV.", "check_against_measurements": {"summary": "The calculated electron barriers were compared with 84 published values, for cleanly laid metals and a few silicides on 16 semiconductors, and their difference between two semiconductors under one contact was 0.42 eV off (root mean square), or 0.38 eV without two partly finished cases. Diamond, SiC, GaN and ZnO were then set aside, as their barriers had been 0.6 to 1.2 eV off in separate checks of changing the contact, and on the other eleven it was 0.30 eV off, against 0.58 eV for predicting none, with barriers that were 0.16 eV too low on average, and nearly 0.4 eV on ZnS, ZnTe and CdTe. The difference between two contacts on one III–V crystal was worse than predicting none, and so was that between two nitrides or other such compounds on Si or Ge. On Ge, counting a later comparison, six of the seven contacts that were calculated under 0.35 eV measure 0.49 to 0.60. The ordered alloys, InAs, GaSb, AlSb, AlP, BP, BAs, BeTe, CdSe, the polar faces of CdS, compound contacts on any of these but Si and Ge, hole barriers, interface energies and the effect of changing the face are unchecked.", "properties": {"electron barrier": {"bar": "missed, with an error in a change of 0.42 eV, against a bar of 0.40 and 1.50 for predicting no change, once two partly finished cases are counted", "least_change_taken_as_resolved": "0.45 eV"}}, "failed": {"a barrier's change between two contacts on one III–V crystal": "an error in a change of 0.22 eV, against a bar of 0.40 and 0.17 for predicting no change", "a barrier's change between two nitrides or other such compounds on Si or Ge": "an error in a change of 0.36 eV, against a bar of 0.40 and 0.26 for predicting no change"}}, "notes": ["every interface is clean and at 0 K; the search lets the outer 3 to 4 Å of each crystal mix, which for a reactive metal can take up most or all of the contact, as that may be only 11 Å thick", "the search is short and can miss the lowest arrangement, and the barriers have no image lowering or band bending", "VASP supplied the band edges' small steps from the k-mesh to the true extrema, and the spin–orbit shift", "the k-mesh is shifted to leave out the zone's centre, so states at a band's very edge aren't sampled; a negative barrier means that the Fermi level lies in the band, and its size is rough"], "caution": "Some of these results are doubtful; see the notes after them.", "electron_barrier_eV": 0.17, "hole_barrier_eV": 1.16, "hse06_band_gap_eV": 1.34, "interface_energy_J_per_m2": -1.72, "values_are": "means over the cells", "cells_without_a_result": 0, "barrier_standard_error_eV": 0.09, "barrier_standard_error_is": "from the difference between a cell's two interfaces", "chemical_potentials_against_the_elements_eV": {"In": -0.38, "P": -0.38, "Ti": 0.0}, "cells": [{"contact_face": "(10-10)", "contact_strains_percent": [6.0, 0.6], "area_angstrom2": 87.1, "formula": "In40P47Ti70", "electron_barrier_eV": 0.24, "hole_barrier_eV": 1.1, "interface_energy_J_per_m2": -1.86, "rough_electron_barriers_at_the_semiconductors_upper_and_lower_faces_from_the_field_in_its_middle_eV": [0.14, 0.34], "k_mesh": [4, 4, 1], "largest_force_eV_per_angstrom": 0.092, "relaxation_settled": true, "thickest_mixed_layer_angstrom": 3.6, "contact_atoms": 70, "contact_atoms_over_3.6_angstrom_from_the_semiconductors": 25, "structure_from_the_learned_potential": {"lattice_angstrom": [[4.174, 8.349, 0.0], [-8.349, 4.174, 0.0], [0.309, 4.013, 37.757]], "species": ["Ti", "Ti", "Ti", "Ti", "Ti", "Ti", "Ti", "Ti", "Ti", "Ti", "Ti", "Ti", "P", "P", "P", "P", "P", "Ti", "Ti", "Ti", "Ti", "Ti", "Ti", "Ti", "Ti", "Ti", "Ti", "P", "In", "Ti", "In", "In", "Ti", "In", "In", "P", "P", "P", "P", "P", "In", "In", "In", "In", "In", "P", "P", "P", "P", "P", "In", "In", "In", "In", "In", "P", "P", "P", "P", "P", "In", "In", "In", "In", "In", "P", "P", "P", "P", "P", "In", "In", "In", "In", "In", "P", "P", "P", "P", "P", "In", "In", "In", "In", "In", "P", "P", "P", "P", "P", "In", "In", "In", "In", "In", "P", "P", "P", "P", "P", "In", "In", "In", "In", "Ti", "Ti", "Ti", "In", "Ti", "P", "Ti", "Ti", "Ti", "P", "Ti", "Ti", "P", "P", "Ti", "P", "P", "Ti", "Ti", "Ti", "Ti", "Ti", "Ti", "Ti", "Ti", "Ti", "Ti", "Ti", "Ti", "Ti", "Ti", "Ti", "Ti", "Ti", "Ti", "Ti", "Ti", "Ti", "Ti", "Ti", "Ti", "Ti", "Ti", "Ti", "Ti", "Ti", "Ti", "Ti", "Ti", "Ti", "Ti", "Ti", "Ti"], "cartesian_positions_angstrom": [[-0.75, 2.237, -15.854], [0.64, 5.151, -15.666], [-3.299, 7.257, -15.632], [-4.755, 4.701, -15.537], [2.359, 8.038, -15.286], [-6.444, 6.924, -15.297], [-3.518, 2.139, -15.482], [-2.174, 9.857, -14.992], [-4.973, 9.495, -15.176], [-2.106, 4.718, -15.121], [-7.344, 4.031, -14.969], [-0.513, 7.521, -14.719], [-0.182, 3.576, -13.894], [1.579, 6.322, -13.701], [-6.033, 5.615, -13.355], [-0.196, 9.623, -13.415], [-3.701, 8.549, -13.207], [-3.679, 6.104, -13.159], [-0.128, 1.275, -13.112], [-2.463, 3.055, -12.986], [-5.463, 3.365, -12.843], [-4.377, 10.896, -12.764], [-0.767, 5.639, -12.78], [-6.268, 8.156, -12.733], [1.249, 8.114, -12.166], [-1.54, 8.383, -11.764], [-6.126, 5.598, -10.869], [-0.088, 6.562, -10.666], [-3.002, 5.405, -10.667], [-4.078, 8.202, -10.639], [-3.87, 2.171, -10.6], [-0.901, 1.222, -10.526], [-0.32, 4.111, -10.397], [-2.671, 10.89, -10.353], [2.571, 6.339, -10.198], [-6.37, 7.85, -10.163], [-2.005, 8.401, -9.29], [-2.273, 3.642, -8.933], [2.186, 8.258, -8.589], [-6.305, 4.421, -8.701], [-0.102, 8.32, -7.417], [-4.204, 4.188, -7.268], [-4.268, 8.365, -7.677], [0.058, 0.022, -7.109], [0.088, 4.184, -7.566], [-4.197, 2.042, -5.897], [-4.157, 6.364, -5.953], [-4.158, 10.317, -5.912], [0.008, 2.215, -5.865], [-0.018, 6.224, -5.951], [2.087, 6.262, -4.428], [-2.087, 2.087, -4.428], [-2.087, 6.262, -4.428], [-2.087, 10.436, -4.428], [-6.262, 6.262, -4.428], [2.087, 8.349, -2.952], [-2.087, 4.174, -2.952], [-2.087, 8.349, -2.952], [-6.262, 4.174, -2.952], [2.087, 4.174, -2.952], [-4.174, 8.349, -1.476], [0.0, 0.0, -1.476], [0.0, 4.174, -1.476], [0.0, 8.349, -1.476], [-4.174, 4.174, -1.476], [-4.174, 10.436, 0.0], [0.0, 2.087, 0.0], [0.0, 6.262, 0.0], [-4.174, 2.087, 0.0], [-4.174, 6.262, 0.0], [-2.087, 6.262, 1.476], [-2.087, 10.436, 1.476], [-6.262, 6.262, 1.476], [2.087, 6.262, 1.476], [-2.087, 2.087, 1.476], [-2.087, 8.349, 2.952], [-6.262, 4.174, 2.952], [2.087, 4.174, 2.952], [2.087, 8.349, 2.952], [-2.087, 4.174, 2.952], [0.0, 4.174, 4.428], [0.0, 8.349, 4.428], [-4.174, 4.174, 4.428], [-4.174, 8.349, 4.428], [0.0, 0.0, 4.428], [0.15, 6.285, 5.976], [-4.26, 2.108, 5.893], [-4.174, 6.247, 5.915], [-4.238, 10.433, 5.91], [-0.013, 2.063, 5.884], [-6.298, 6.08, 7.374], [2.192, 6.109, 7.631], [-2.138, 2.287, 7.247], [-2.015, 6.395, 7.306], [-2.173, 10.486, 7.36], [-2.058, 4.332, 8.741], [-6.116, 8.015, 8.932], [-1.93, 8.473, 8.939], [-6.652, 4.103, 9.125], [1.796, 9.386, 9.439], [-0.003, 3.581, 10.17], [-4.17, 4.175, 10.224], [2.887, 7.178, 10.238], [-3.918, 7.479, 10.391], [-2.584, 10.329, 10.521], [-0.153, 8.79, 10.627], [-7.268, 4.661, 11.606], [-0.845, 6.076, 11.632], [-1.837, 1.645, 11.714], [-5.944, 6.515, 12.576], [-5.013, 8.867, 12.731], [-4.652, 2.843, 12.634], [-3.722, 5.823, 12.759], [-2.984, 10.721, 12.986], [-2.051, 8.412, 12.855], [0.309, 3.372, 12.996], [-2.356, 3.81, 13.022], [0.411, 8.947, 13.055], [2.794, 7.439, 13.101], [1.114, 5.672, 13.381], [-0.305, 1.14, 13.652], [-6.453, 4.51, 14.344], [-2.364, 1.944, 14.641], [-1.04, 5.116, 14.675], [-5.133, 7.027, 14.926], [-3.922, 9.782, 15.135], [0.471, 7.528, 15.068], [-1.073, 10.064, 15.076], [-3.803, 4.346, 15.248], [1.734, 5.011, 15.615], [-2.464, 7.318, 15.48], [0.359, 2.477, 15.678], [3.32, 8.186, 15.718], [-2.931, 11.337, 17.2], [1.146, 9.236, 17.182], [-4.451, 8.28, 17.456], [-0.382, 6.128, 17.297], [-5.885, 5.524, 17.162], [-1.699, 3.539, 17.206], [2.486, 6.654, 17.782], [-1.621, 8.792, 17.691], [1.098, 3.673, 18.101], [-3.201, 5.804, 17.896], [-0.303, 1.095, 18.105], [-4.452, 3.165, 17.91], [-3.698, 9.924, 19.627], [0.469, 7.783, 19.604], [-5.116, 6.887, 20.004], [-1.147, 4.835, 19.688], [-6.514, 4.347, 19.821], [-2.32, 2.151, 19.816], [1.766, 5.224, 20.212], [-2.342, 7.518, 20.072], [0.432, 2.56, 20.556], [-3.82, 4.289, 20.522], [3.199, 7.928, 20.279], [-0.998, 10.124, 20.241]]}, "structure_relaxed_in_r2scan": {"lattice_angstrom": [[4.174, 8.349, 0.0], [-8.349, 4.174, 0.0], [0.199, 4.031, 37.75]], "species": ["Ti", "Ti", "Ti", "Ti", "Ti", "Ti", "Ti", "Ti", "Ti", "Ti", "Ti", "Ti", "P", "P", "P", "P", "P", "Ti", "Ti", "Ti", "Ti", "Ti", "Ti", "Ti", "Ti", "Ti", "Ti", "P", "In", "Ti", "In", "In", "Ti", "In", "In", "P", "P", "P", "P", "P", "In", "In", "In", "In", "In", "P", "P", "P", "P", "P", "In", "In", "In", "In", "In", "P", "P", "P", "P", "P", "In", "In", "In", "In", "In", "P", "P", "P", "P", "P", "In", "In", "In", "In", "In", "P", "P", "P", "P", "P", "In", "In", "In", "In", "In", "P", "P", "P", "P", "P", "In", "In", "In", "In", "In", "P", "P", "P", "P", "P", "In", "In", "In", "In", "Ti", "Ti", "Ti", "In", "Ti", "P", "Ti", "Ti", "Ti", "P", "Ti", "Ti", "P", "P", "Ti", "P", "P", "Ti", "Ti", "Ti", "Ti", "Ti", "Ti", "Ti", "Ti", "Ti", "Ti", "Ti", "Ti", "Ti", "Ti", "Ti", "Ti", "Ti", "Ti", "Ti", "Ti", "Ti", "Ti", "Ti", "Ti", "Ti", "Ti", "Ti", "Ti", "Ti", "Ti", "Ti", "Ti", "Ti", "Ti", "Ti", "Ti"], "cartesian_positions_angstrom": [[-0.634, 2.184, -15.898], [0.794, 5.108, -15.719], [-3.121, 7.208, -15.598], [-4.686, 4.625, -15.516], [2.484, 8.024, -15.247], [-6.313, 6.879, -15.338], [-3.37, 2.106, -15.489], [-2.065, 9.805, -14.958], [-4.835, 9.448, -15.186], [-2.002, 4.675, -15.213], [-7.273, 4.016, -14.991], [-0.389, 7.481, -14.811], [-0.064, 3.55, -13.934], [1.683, 6.259, -13.743], [-5.96, 5.553, -13.378], [-0.084, 9.546, -13.44], [-3.62, 8.55, -13.187], [-3.622, 6.092, -13.199], [-0.039, 1.248, -13.149], [-2.339, 3.063, -13.011], [-5.321, 3.308, -12.855], [-4.316, 10.889, -12.725], [-0.735, 5.593, -12.842], [-6.175, 8.113, -12.779], [1.355, 8.014, -12.184], [-1.483, 8.388, -11.788], [-6.119, 5.507, -10.893], [-0.003, 6.506, -10.726], [-3.039, 5.31, -10.729], [-4.037, 8.173, -10.65], [-3.714, 2.09, -10.576], [-0.785, 1.155, -10.552], [-0.269, 4.105, -10.318], [-2.531, 10.783, -10.376], [2.667, 6.286, -10.115], [-6.328, 7.775, -10.255], [-1.912, 8.222, -9.343], [-2.28, 3.67, -8.931], [2.203, 8.274, -8.606], [-6.326, 4.322, -8.709], [-0.075, 8.31, -7.415], [-4.204, 4.18, -7.271], [-4.232, 8.38, -7.714], [0.049, 0.02, -7.093], [0.119, 4.207, -7.538], [-4.198, 2.037, -5.899], [-4.163, 6.365, -5.968], [-4.156, 10.314, -5.898], [0.008, 2.214, -5.856], [-0.021, 6.24, -5.921], [2.087, 6.262, -4.428], [-2.087, 2.087, -4.428], [-2.087, 6.262, -4.428], [-2.087, 10.436, -4.428], [-6.262, 6.262, -4.428], [2.087, 8.349, -2.952], [-2.087, 4.174, -2.952], [-2.087, 8.349, -2.952], [-6.262, 4.174, -2.952], [2.087, 4.174, -2.952], [-4.174, 8.349, -1.476], [0.0, 0.0, -1.476], [0.0, 4.174, -1.476], [0.0, 8.349, -1.476], [-4.174, 4.174, -1.476], [-4.174, 10.436, 0.0], [0.0, 2.087, 0.0], [0.0, 6.262, 0.0], [-4.174, 2.087, 0.0], [-4.174, 6.262, 0.0], [-2.087, 6.262, 1.476], [-2.087, 10.436, 1.476], [-6.262, 6.262, 1.476], [2.087, 6.262, 1.476], [-2.087, 2.087, 1.476], [-2.087, 8.349, 2.952], [-6.262, 4.174, 2.952], [2.087, 4.174, 2.952], [2.087, 8.349, 2.952], [-2.087, 4.174, 2.952], [0.0, 4.174, 4.428], [0.0, 8.349, 4.428], [-4.174, 4.174, 4.428], [-4.174, 8.349, 4.428], [0.0, 0.0, 4.428], [0.136, 6.288, 5.97], [-4.269, 2.1, 5.887], [-4.167, 6.251, 5.917], [-4.226, 10.436, 5.916], [-0.016, 2.062, 5.873], [-6.302, 6.102, 7.368], [2.182, 6.126, 7.633], [-2.142, 2.295, 7.227], [-2.014, 6.392, 7.336], [-2.165, 10.484, 7.386], [-2.06, 4.313, 8.734], [-6.142, 8.046, 8.911], [-1.926, 8.47, 8.978], [-6.646, 4.107, 9.102], [1.779, 9.407, 9.421], [0.008, 3.496, 10.16], [-4.185, 4.196, 10.202], [2.839, 7.163, 10.269], [-3.973, 7.463, 10.352], [-2.65, 10.324, 10.526], [-0.091, 8.707, 10.65], [-7.138, 4.684, 11.573], [-0.846, 6.053, 11.603], [-1.825, 1.697, 11.689], [-5.926, 6.607, 12.577], [-4.981, 8.915, 12.695], [-4.633, 2.882, 12.66], [-3.758, 5.788, 12.696], [-2.974, 10.792, 12.953], [-2.031, 8.463, 12.868], [0.311, 3.437, 12.982], [-2.329, 3.842, 13.047], [0.448, 8.982, 13.06], [2.776, 7.496, 13.087], [1.138, 5.711, 13.363], [-0.253, 1.175, 13.63], [-6.372, 4.564, 14.329], [-2.34, 1.972, 14.652], [-1.026, 5.159, 14.716], [-5.066, 7.055, 14.942], [-3.922, 9.808, 15.136], [0.562, 7.552, 15.109], [-1.016, 10.09, 15.109], [-3.774, 4.341, 15.23], [1.738, 5.031, 15.618], [-2.422, 7.411, 15.472], [0.405, 2.511, 15.668], [3.382, 8.241, 15.707], [-2.916, 11.362, 17.247], [1.176, 9.276, 17.195], [-4.436, 8.296, 17.464], [-0.354, 6.15, 17.33], [-5.842, 5.537, 17.15], [-1.647, 3.526, 17.204], [2.486, 6.703, 17.7], [-1.631, 8.889, 17.715], [1.126, 3.692, 18.069], [-3.175, 5.815, 17.808], [-0.23, 1.158, 18.075], [-4.399, 3.21, 17.892], [-3.656, 9.911, 19.657], [0.487, 7.75, 19.608], [-5.118, 6.852, 19.894], [-1.133, 4.828, 19.64], [-6.492, 4.286, 19.809], [-2.288, 2.112, 19.752], [1.811, 5.233, 20.152], [-2.338, 7.442, 19.974], [0.475, 2.582, 20.521], [-3.769, 4.298, 20.444], [3.198, 7.948, 20.24], [-0.938, 10.143, 20.214]]}}, {"contact_face": "(10-10)", "contact_strains_percent": [0.6, -4.6], "area_angstrom2": 52.3, "formula": "In24P30Ti44", "electron_barrier_eV": 0.22, "hole_barrier_eV": 1.12, "interface_energy_J_per_m2": -1.91, "k_mesh": [6, 4, 1], "largest_force_eV_per_angstrom": 0.092, "relaxation_settled": true, "thickest_mixed_layer_angstrom": 3.8, "contact_atoms": 44, "contact_atoms_over_3.6_angstrom_from_the_semiconductors": 16, "structure_from_the_learned_potential": {"lattice_angstrom": [[4.174, 4.174, 0.0], [-8.349, 4.174, 0.0], [-4.917, 0.322, 39.473]], "species": ["Ti", "Ti", "Ti", "Ti", "Ti", "P", "P", "Ti", "Ti", "Ti", "Ti", "Ti", "Ti", "P", "P", "Ti", "In", "In", "In", "P", "P", "P", "In", "In", "In", "P", "P", "P", "In", "In", "In", "P", "P", "P", "In", "In", "In", "P", "P", "P", "In", "In", "In", "P", "P", "P", "In", "In", "In", "P", "P", "P", "In", "In", "In", "P", "P", "P", "In", "In", "In", "P", "Ti", "P", "P", "Ti", "Ti", "Ti", "P", "Ti", "Ti", "Ti", "Ti", "P", "Ti", "Ti", "Ti", "Ti", "Ti", "Ti", "Ti", "Ti", "Ti", "Ti", "Ti", "Ti", "Ti", "Ti", "Ti", "Ti", "Ti", "Ti", "Ti", "Ti", "Ti", "Ti", "Ti", "Ti"], "cartesian_positions_angstrom": [[-2.768, 5.232, -16.169], [0.328, 2.105, -15.655], [2.464, 3.9, -15.52], [-4.864, 2.901, -15.518], [-0.549, 4.511, -14.353], [0.191, 0.327, -13.96], [-2.999, 3.952, -14.142], [-5.648, 5.093, -14.085], [-1.95, 1.805, -13.55], [-2.808, 6.492, -13.626], [0.416, 2.392, -12.618], [2.828, 3.345, -12.398], [-4.474, 2.83, -12.51], [0.583, 4.746, -12.102], [-4.401, 5.349, -11.837], [-1.848, 4.322, -11.834], [-1.449, 1.785, -10.485], [-2.241, 6.663, -10.43], [1.724, 1.957, -10.118], [-2.09, 4.173, -9.166], [2.163, 4.15, -8.798], [-6.337, 4.16, -8.603], [-4.056, 4.134, -7.467], [4.1, 4.165, -7.168], [-0.07, 4.229, -7.523], [-4.166, 6.171, -5.888], [-0.012, 2.186, -5.915], [-4.165, 2.076, -5.947], [-2.087, 2.087, -4.428], [-2.087, 6.262, -4.428], [2.087, 2.087, -4.428], [-2.087, 4.174, -2.952], [-6.262, 4.174, -2.952], [2.087, 4.174, -2.952], [4.174, 4.174, -1.476], [0.0, 4.174, -1.476], [-4.174, 4.174, -1.476], [0.0, 2.087, 0.0], [-4.174, 2.087, 0.0], [-4.174, 6.262, 0.0], [-2.087, 6.262, 1.476], [2.087, 2.087, 1.476], [-2.087, 2.087, 1.476], [-6.262, 4.174, 2.952], [2.087, 4.174, 2.952], [-2.087, 4.174, 2.952], [0.0, 4.174, 4.428], [-4.174, 4.174, 4.428], [0.0, 0.0, 4.428], [-4.168, 2.099, 5.882], [-4.176, 6.264, 5.943], [0.013, 2.067, 5.918], [2.072, 2.017, 7.422], [-2.097, 2.073, 7.35], [-2.039, 6.364, 7.378], [-2.158, 4.213, 8.716], [2.016, 4.134, 8.829], [-6.312, 4.178, 9.09], [-0.128, 4.226, 10.176], [-4.011, 5.095, 10.306], [3.765, 3.973, 10.629], [-3.904, 2.368, 11.275], [-6.121, 3.242, 11.5], [-0.478, 2.86, 12.365], [-5.651, 5.11, 12.964], [-3.378, 3.824, 13.158], [-0.358, 5.256, 13.26], [0.261, 0.549, 13.313], [-2.589, 6.072, 13.46], [1.764, 3.172, 13.492], [-1.223, 2.521, 14.68], [-5.973, 3.614, 14.959], [-4.46, 6.07, 14.966], [0.513, 4.272, 15.322], [-1.935, 4.982, 15.76], [-3.694, 2.596, 15.772], [3.004, 4.242, 15.833], [1.193, 1.865, 15.978], [-1.865, 1.943, 17.703], [-4.976, 4.894, 17.44], [0.176, 3.959, 17.711], [-3.058, 7.071, 17.389], [0.68, 1.244, 18.601], [-2.429, 4.434, 18.608], [2.722, 3.316, 18.471], [-4.684, 2.34, 18.486], [-0.838, 2.87, 20.348], [-4.029, 5.966, 20.016], [1.188, 5.048, 20.153], [-6.122, 3.892, 20.242], [1.731, 2.507, 21.08], [-1.473, 5.45, 21.359], [-0.38, 0.1, 21.105], [-3.502, 3.393, 21.084], [0.263, 4.019, 23.117], [-2.974, 7.037, 23.098], [-1.994, 1.765, 22.647], [-4.959, 4.981, 22.532]]}, "structure_relaxed_in_r2scan": {"lattice_angstrom": [[4.174, 4.174, 0.0], [-8.349, 4.174, 0.0], [-4.908, 0.323, 39.409]], "species": ["Ti", "Ti", "Ti", "Ti", "Ti", "P", "P", "Ti", "Ti", "Ti", "Ti", "Ti", "Ti", "P", "P", "Ti", "In", "In", "In", "P", "P", "P", "In", "In", "In", "P", "P", "P", "In", "In", "In", "P", "P", "P", "In", "In", "In", "P", "P", "P", "In", "In", "In", "P", "P", "P", "In", "In", "In", "P", "P", "P", "In", "In", "In", "P", "P", "P", "In", "In", "In", "P", "Ti", "P", "P", "Ti", "Ti", "Ti", "P", "Ti", "Ti", "Ti", "Ti", "P", "Ti", "Ti", "Ti", "Ti", "Ti", "Ti", "Ti", "Ti", "Ti", "Ti", "Ti", "Ti", "Ti", "Ti", "Ti", "Ti", "Ti", "Ti", "Ti", "Ti", "Ti", "Ti", "Ti", "Ti"], "cartesian_positions_angstrom": [[-2.738, 5.218, -16.122], [0.285, 2.128, -15.61], [2.368, 3.873, -15.431], [-4.933, 2.91, -15.487], [-0.613, 4.587, -14.272], [0.132, 0.339, -13.922], [-3.063, 3.966, -14.092], [-5.692, 5.132, -14.056], [-2.049, 1.79, -13.457], [-2.841, 6.514, -13.576], [0.41, 2.435, -12.593], [2.887, 3.428, -12.212], [-4.544, 2.82, -12.476], [0.521, 4.763, -12.006], [-4.397, 5.366, -11.832], [-1.917, 4.318, -11.774], [-1.49, 1.84, -10.496], [-2.268, 6.671, -10.386], [1.664, 1.899, -10.138], [-2.102, 4.213, -9.119], [2.184, 4.129, -8.856], [-6.336, 4.168, -8.562], [-4.056, 4.138, -7.437], [4.077, 4.162, -7.177], [-0.041, 4.231, -7.54], [-4.17, 6.182, -5.87], [-0.012, 2.184, -5.912], [-4.158, 2.067, -5.933], [-2.087, 2.087, -4.428], [-2.087, 6.262, -4.428], [2.087, 2.087, -4.428], [-2.087, 4.174, -2.952], [-6.262, 4.174, -2.952], [2.087, 4.174, -2.952], [4.174, 4.174, -1.476], [0.0, 4.174, -1.476], [-4.174, 4.174, -1.476], [0.0, 2.087, 0.0], [-4.174, 2.087, 0.0], [-4.174, 6.262, 0.0], [-2.087, 6.262, 1.476], [2.087, 2.087, 1.476], [-2.087, 2.087, 1.476], [-6.262, 4.174, 2.952], [2.087, 4.174, 2.952], [-2.087, 4.174, 2.952], [0.0, 4.174, 4.428], [-4.174, 4.174, 4.428], [0.0, 0.0, 4.428], [-4.167, 2.096, 5.878], [-4.171, 6.267, 5.931], [0.017, 2.072, 5.91], [2.082, 2.025, 7.425], [-2.093, 2.086, 7.347], [-2.037, 6.374, 7.387], [-2.173, 4.219, 8.716], [2.039, 4.15, 8.823], [-6.325, 4.186, 9.073], [-0.123, 4.222, 10.155], [-4.05, 5.101, 10.285], [3.808, 3.955, 10.61], [-3.898, 2.355, 11.267], [-6.113, 3.219, 11.549], [-0.471, 2.854, 12.329], [-5.626, 5.131, 12.903], [-3.364, 3.778, 13.184], [-0.353, 5.234, 13.271], [0.276, 0.593, 13.294], [-2.568, 6.027, 13.479], [1.736, 3.165, 13.48], [-1.262, 2.479, 14.674], [-5.921, 3.63, 14.916], [-4.474, 6.078, 14.921], [0.483, 4.23, 15.33], [-1.98, 4.961, 15.764], [-3.704, 2.561, 15.774], [2.996, 4.213, 15.824], [1.146, 1.809, 15.942], [-1.863, 1.93, 17.675], [-5.006, 4.962, 17.432], [0.16, 3.955, 17.721], [-3.026, 7.094, 17.402], [0.707, 1.255, 18.564], [-2.443, 4.434, 18.57], [2.737, 3.36, 18.489], [-4.649, 2.366, 18.458], [-0.858, 2.858, 20.331], [-4.013, 6.01, 20.074], [1.173, 5.063, 20.223], [-6.073, 3.94, 20.221], [1.729, 2.518, 21.065], [-1.463, 5.492, 21.233], [-0.345, 0.121, 21.096], [-3.475, 3.433, 21.102], [0.196, 4.058, 23.097], [-3.019, 6.998, 23.075], [-1.979, 1.774, 22.656], [-5.006, 4.974, 22.523]]}}, {"contact_face": "(10-10)", "contact_strains_percent": [6.0, 0.6], "area_angstrom2": 87.1, "formula": "In40P48Ti70", "electron_barrier_eV": 0.09, "hole_barrier_eV": 1.25, "interface_energy_J_per_m2": -1.59, "rough_electron_barriers_at_the_semiconductors_upper_and_lower_faces_from_the_field_in_its_middle_eV": [-0.02, 0.19], "k_mesh": [6, 2, 1], "largest_force_eV_per_angstrom": 0.108, "relaxation_settled": true, "thickest_mixed_layer_angstrom": 3.4, "contact_atoms": 70, "contact_atoms_over_3.6_angstrom_from_the_semiconductors": 26, "structure_from_the_learned_potential": {"lattice_angstrom": [[4.174, 4.174, 0.0], [-12.523, 8.349, 0.0], [-4.958, 0.113, 38.089]], "species": ["Ti", "Ti", "Ti", "Ti", "Ti", "Ti", "Ti", "Ti", "Ti", "Ti", "Ti", "Ti", "P", "P", "P", "Ti", "P", "Ti", "P", "Ti", "Ti", "Ti", "Ti", "Ti", "Ti", "Ti", "P", "Ti", "P", "In", "In", "In", "In", "In", "P", "P", "P", "P", "P", "In", "In", "In", "In", "In", "P", "P", "P", "P", "P", "In", "In", "In", "In", "In", "P", "P", "P", "P", "P", "In", "In", "In", "In", "In", "P", "P", "P", "P", "P", "In", "In", "In", "In", "In", "P", "P", "P", "P", "P", "In", "In", "In", "In", "In", "P", "P", "P", "P", "P", "In", "In", "In", "In", "In", "P", "P", "P", "P", "P", "In", "In", "Ti", "In", "In", "In", "Ti", "P", "Ti", "P", "Ti", "Ti", "Ti", "Ti", "P", "P", "Ti", "Ti", "Ti", "Ti", "P", "P", "Ti", "Ti", "Ti", "Ti", "Ti", "Ti", "Ti", "Ti", "Ti", "Ti", "Ti", "Ti", "Ti", "Ti", "Ti", "Ti", "Ti", "Ti", "Ti", "Ti", "Ti", "Ti", "Ti", "Ti", "Ti", "Ti", "Ti", "Ti", "Ti", "Ti", "Ti", "Ti", "Ti", "Ti", "Ti", "Ti", "Ti"], "cartesian_positions_angstrom": [[-9.36, 9.63, -15.962], [0.164, 4.888, -15.814], [-3.296, 7.836, -15.538], [-5.605, 6.348, -15.535], [-2.172, 2.709, -15.504], [-7.081, 11.6, -15.487], [0.638, 2.211, -15.164], [-2.376, 5.322, -14.865], [-6.927, 8.883, -15.085], [-8.411, 6.165, -15.075], [-4.864, 3.445, -14.778], [2.91, 4.485, -14.622], [-6.411, 5.054, -13.702], [-9.177, 8.124, -13.847], [-5.002, 8.186, -13.742], [-8.822, 10.482, -13.421], [-3.06, 3.692, -13.21], [0.569, 5.488, -13.116], [1.438, 3.148, -13.084], [-4.242, 5.923, -12.905], [-11.38, 8.864, -12.926], [-0.964, 2.561, -12.805], [-7.045, 7.255, -12.813], [-5.925, 10.311, -12.716], [-3.462, 8.426, -11.789], [2.789, 4.249, -11.422], [-7.846, 11.094, -11.348], [-8.993, 8.737, -11.236], [-8.331, 6.382, -10.956], [-1.815, 6.085, -10.923], [0.928, 1.927, -10.417], [-2.955, 2.216, -10.432], [-5.548, 6.378, -10.322], [-6.25, 10.366, -9.496], [-2.077, 8.291, -9.171], [1.955, 4.1, -9.053], [-2.192, 4.231, -9.054], [-10.308, 8.574, -8.74], [-6.212, 8.122, -8.51], [-0.11, 0.048, -7.47], [-3.946, 8.313, -7.37], [-8.348, 8.343, -7.13], [-0.142, 4.169, -7.486], [-4.212, 4.173, -7.497], [-0.027, 2.108, -5.95], [-8.343, 6.187, -5.846], [-8.338, 10.534, -5.888], [-0.014, 6.255, -5.978], [-4.161, 6.211, -5.919], [-6.262, 10.436, -4.428], [-2.087, 6.262, -4.428], [-6.262, 6.262, -4.428], [2.087, 2.087, -4.428], [-2.087, 2.087, -4.428], [-10.436, 8.349, -2.952], [-6.262, 4.174, -2.952], [-6.262, 8.349, -2.952], [2.087, 4.174, -2.952], [-2.087, 4.174, -2.952], [-4.174, 8.349, -1.476], [0.0, 4.174, -1.476], [-4.174, 4.174, -1.476], [-8.349, 8.349, -1.476], [0.0, 0.0, -1.476], [-8.349, 6.262, 0.0], [0.0, 6.262, 0.0], [-4.174, 6.262, 0.0], [-8.349, 10.436, 0.0], [0.0, 2.087, 0.0], [-2.087, 6.262, 1.476], [2.087, 2.087, 1.476], [-2.087, 2.087, 1.476], [-6.262, 6.262, 1.476], [-6.262, 10.436, 1.476], [-6.262, 4.174, 2.952], [2.087, 4.174, 2.952], [-2.087, 4.174, 2.952], [-6.262, 8.349, 2.952], [-10.436, 8.349, 2.952], [0.0, 4.174, 4.428], [-8.349, 8.349, 4.428], [0.0, 0.0, 4.428], [-4.174, 4.174, 4.428], [-4.174, 8.349, 4.428], [-0.065, 6.254, 5.894], [-8.387, 10.439, 5.942], [0.075, 2.078, 5.916], [-4.191, 6.248, 5.943], [-8.348, 6.29, 5.913], [2.101, 2.061, 7.521], [-6.281, 6.25, 7.421], [-6.27, 10.561, 7.358], [-2.102, 1.845, 7.185], [-2.122, 6.339, 7.432], [-1.844, 3.945, 8.587], [-6.128, 8.44, 8.766], [-10.705, 8.328, 9.078], [-2.362, 8.429, 9.062], [2.464, 4.223, 9.022], [-8.343, 8.613, 9.867], [0.124, 3.733, 10.26], [-2.218, 2.003, 10.357], [-0.912, 6.583, 10.436], [-3.3, 4.786, 10.534], [-4.504, 7.82, 10.676], [0.122, 0.586, 10.972], [-8.525, 10.772, 11.38], [-5.967, 4.915, 11.511], [-7.63, 6.797, 11.609], [-10.27, 6.996, 11.795], [1.819, 3.092, 12.38], [-2.906, 6.605, 12.73], [-8.408, 8.819, 12.88], [-1.651, 1.314, 12.697], [-10.815, 9.071, 13.052], [-1.805, 3.882, 12.928], [0.083, 6.206, 12.994], [-3.928, 9.362, 13.3], [-5.884, 7.103, 13.397], [-4.234, 4.568, 13.432], [-6.273, 9.584, 13.713], [-8.42, 11.742, 13.738], [-9.802, 7.398, 14.968], [-1.978, 8.234, 14.902], [1.505, 4.537, 14.836], [-0.488, 2.394, 14.739], [-4.079, 6.162, 15.298], [-10.341, 10.178, 15.344], [-7.755, 9.434, 15.598], [-1.218, 5.336, 15.439], [-3.342, 3.262, 15.508], [-4.927, 8.782, 15.811], [-7.048, 6.574, 15.859], [-8.368, 12.223, 16.082], [-5.128, 4.957, 17.521], [-8.78, 8.229, 17.597], [0.448, 3.487, 17.213], [-2.917, 7.137, 17.454], [-6.465, 10.466, 17.684], [-1.754, 1.555, 17.354], [-2.285, 4.318, 18.064], [-5.873, 7.71, 18.228], [-9.361, 11.051, 18.186], [-0.224, 6.314, 18.064], [-7.917, 5.536, 18.384], [-11.5, 9.101, 18.191], [-3.987, 6.076, 19.873], [-7.568, 9.435, 20.191], [1.371, 4.605, 19.777], [-1.896, 8.086, 20.035], [-9.651, 7.39, 20.074], [-0.63, 2.482, 19.836], [-1.298, 5.272, 20.715], [-4.74, 8.84, 20.865], [-8.445, 12.114, 20.581], [-3.283, 3.289, 20.489], [-6.726, 6.61, 20.742], [-10.522, 10.125, 20.616]]}, "structure_relaxed_in_r2scan": {"lattice_angstrom": [[4.174, 4.174, 0.0], [-12.523, 8.349, 0.0], [-5.07, -0.033, 38.098]], "species": ["Ti", "Ti", "Ti", "Ti", "Ti", "Ti", "Ti", "Ti", "Ti", "Ti", "Ti", "Ti", "P", "P", "P", "Ti", "P", "Ti", "P", "Ti", "Ti", "Ti", "Ti", "Ti", "Ti", "Ti", "P", "Ti", "P", "In", "In", "In", "In", "In", "P", "P", "P", "P", "P", "In", "In", "In", "In", "In", "P", "P", "P", "P", "P", "In", "In", "In", "In", "In", "P", "P", "P", "P", "P", "In", "In", "In", "In", "In", "P", "P", "P", "P", "P", "In", "In", "In", "In", "In", "P", "P", "P", "P", "P", "In", "In", "In", "In", "In", "P", "P", "P", "P", "P", "In", "In", "In", "In", "In", "P", "P", "P", "P", "P", "In", "In", "Ti", "In", "In", "In", "Ti", "P", "Ti", "P", "Ti", "Ti", "Ti", "Ti", "P", "P", "Ti", "Ti", "Ti", "Ti", "P", "P", "Ti", "Ti", "Ti", "Ti", "Ti", "Ti", "Ti", "Ti", "Ti", "Ti", "Ti", "Ti", "Ti", "Ti", "Ti", "Ti", "Ti", "Ti", "Ti", "Ti", "Ti", "Ti", "Ti", "Ti", "Ti", "Ti", "Ti", "Ti", "Ti", "Ti", "Ti", "Ti", "Ti", "Ti", "Ti", "Ti", "Ti"], "cartesian_positions_angstrom": [[-9.422, 9.496, -15.987], [0.085, 4.751, -15.788], [-3.319, 7.821, -15.621], [-5.702, 6.374, -15.621], [-2.276, 2.661, -15.553], [-7.117, 11.531, -15.534], [0.6, 2.099, -15.285], [-2.422, 5.324, -14.932], [-6.97, 8.874, -15.122], [-8.456, 6.108, -15.078], [-4.886, 3.392, -14.854], [2.901, 4.458, -14.69], [-6.417, 5.015, -13.798], [-9.249, 8.062, -13.859], [-5.049, 8.157, -13.788], [-8.844, 10.418, -13.456], [-3.088, 3.703, -13.25], [0.558, 5.521, -13.094], [1.384, 3.155, -13.235], [-4.316, 5.895, -12.93], [-11.471, 8.842, -12.973], [-0.988, 2.561, -12.88], [-7.1, 7.205, -12.849], [-5.985, 10.238, -12.74], [-3.501, 8.433, -11.924], [2.723, 4.238, -11.555], [-7.896, 11.074, -11.382], [-9.028, 8.735, -11.293], [-8.388, 6.341, -10.984], [-1.815, 6.177, -10.878], [0.936, 1.886, -10.496], [-2.884, 2.234, -10.426], [-5.639, 6.393, -10.339], [-6.303, 10.436, -9.502], [-2.059, 8.312, -9.088], [1.959, 4.061, -9.085], [-2.197, 4.264, -9.041], [-10.337, 8.634, -8.715], [-6.217, 8.173, -8.532], [-0.138, 0.036, -7.462], [-3.968, 8.321, -7.362], [-8.338, 8.345, -7.145], [-0.122, 4.165, -7.512], [-4.204, 4.171, -7.466], [-0.029, 2.11, -5.946], [-8.347, 6.196, -5.842], [-8.338, 10.528, -5.878], [-0.009, 6.241, -5.962], [-4.16, 6.222, -5.901], [-6.262, 10.436, -4.428], [-2.087, 6.262, -4.428], [-6.262, 6.262, -4.428], [2.087, 2.087, -4.428], [-2.087, 2.087, -4.428], [-10.436, 8.349, -2.952], [-6.262, 4.174, -2.952], [-6.262, 8.349, -2.952], [2.087, 4.174, -2.952], [-2.087, 4.174, -2.952], [-4.174, 8.349, -1.476], [0.0, 4.174, -1.476], [-4.174, 4.174, -1.476], [-8.349, 8.349, -1.476], [0.0, 0.0, -1.476], [-8.349, 6.262, 0.0], [0.0, 6.262, 0.0], [-4.174, 6.262, 0.0], [-8.349, 10.436, 0.0], [0.0, 2.087, 0.0], [-2.087, 6.262, 1.476], [2.087, 2.087, 1.476], [-2.087, 2.087, 1.476], [-6.262, 6.262, 1.476], [-6.262, 10.436, 1.476], [-6.262, 4.174, 2.952], [2.087, 4.174, 2.952], [-2.087, 4.174, 2.952], [-6.262, 8.349, 2.952], [-10.436, 8.349, 2.952], [0.0, 4.174, 4.428], [-8.349, 8.349, 4.428], [0.0, 0.0, 4.428], [-4.174, 4.174, 4.428], [-4.174, 8.349, 4.428], [-0.083, 6.253, 5.886], [-8.377, 10.434, 5.923], [0.057, 2.076, 5.902], [-4.162, 6.258, 5.932], [-8.322, 6.287, 5.913], [2.097, 2.037, 7.495], [-6.243, 6.25, 7.427], [-6.26, 10.561, 7.349], [-2.114, 1.805, 7.186], [-2.11, 6.365, 7.474], [-1.93, 3.924, 8.574], [-6.145, 8.448, 8.756], [-10.772, 8.322, 9.03], [-2.275, 8.457, 9.103], [2.365, 4.148, 9.024], [-8.395, 8.492, 9.826], [0.027, 3.513, 10.246], [-2.375, 1.932, 10.312], [-1.064, 6.374, 10.511], [-3.518, 4.717, 10.373], [-4.528, 7.827, 10.675], [0.002, 0.498, 10.948], [-8.634, 10.652, 11.306], [-5.957, 4.753, 11.749], [-7.785, 6.679, 11.549], [-10.384, 6.915, 11.735], [1.73, 2.932, 12.357], [-3.12, 6.389, 12.63], [-8.57, 8.74, 12.887], [-1.802, 1.153, 12.662], [-10.986, 8.952, 13.076], [-1.97, 3.671, 12.816], [-0.117, 5.882, 13.043], [-4.06, 9.308, 13.308], [-6.099, 7.206, 13.31], [-4.272, 4.166, 13.46], [-6.438, 9.585, 13.699], [-8.542, 11.552, 13.708], [-9.894, 7.309, 14.982], [-2.162, 7.999, 14.843], [1.371, 4.36, 14.831], [-0.609, 2.294, 14.689], [-4.343, 6.017, 15.108], [-10.42, 10.095, 15.318], [-7.896, 9.362, 15.603], [-1.408, 5.133, 15.476], [-3.474, 3.011, 15.546], [-5.031, 8.686, 15.798], [-7.178, 6.438, 15.804], [-8.464, 12.148, 16.035], [-5.256, 4.801, 17.449], [-8.853, 8.068, 17.601], [0.299, 3.287, 17.214], [-3.104, 6.892, 17.387], [-6.559, 10.326, 17.685], [-1.853, 1.338, 17.368], [-2.427, 4.116, 18.068], [-5.945, 7.53, 18.208], [-9.467, 10.896, 18.142], [-0.372, 6.137, 18.014], [-7.998, 5.357, 18.329], [-11.618, 8.905, 18.199], [-4.2, 5.928, 19.888], [-7.689, 9.324, 20.135], [1.214, 4.475, 19.723], [-2.076, 7.915, 19.999], [-9.772, 7.286, 20.047], [-0.789, 2.349, 19.803], [-1.48, 5.159, 20.615], [-4.908, 8.747, 20.808], [-8.605, 12.024, 20.523], [-3.442, 3.14, 20.486], [-6.884, 6.474, 20.68], [-10.674, 10.016, 20.555]]}}, {"contact_face": "(0001)", "contact_strains_percent": [0.6, -3.2], "area_angstrom2": 87.1, "formula": "In40P47Ti70", "electron_barrier_eV": 0.15, "hole_barrier_eV": 1.18, "interface_energy_J_per_m2": -1.52, "rough_electron_barriers_at_the_semiconductors_upper_and_lower_faces_from_the_field_in_its_middle_eV": [-0.16, 0.47], "k_mesh": [6, 2, 1], "largest_force_eV_per_angstrom": 0.078, "relaxation_settled": true, "thickest_mixed_layer_angstrom": 3.2, "contact_atoms": 70, "contact_atoms_over_3.6_angstrom_from_the_semiconductors": 24, "structure_from_the_learned_potential": {"lattice_angstrom": [[4.174, 4.174, 0.0], [-12.523, 8.349, 0.0], [-0.072, 2.862, 37.823]], "species": ["Ti", "Ti", "Ti", "Ti", "Ti", "Ti", "Ti", "Ti", "Ti", "Ti", "Ti", "Ti", "P", "P", "P", "P", "Ti", "Ti", "Ti", "Ti", "Ti", "Ti", "Ti", "Ti", "Ti", "P", "P", "Ti", "Ti", "In", "In", "In", "In", "In", "P", "P", "P", "P", "P", "In", "In", "In", "In", "In", "P", "P", "P", "P", "P", "In", "In", "In", "In", "In", "P", "P", "P", "P", "P", "In", "In", "In", "In", "In", "P", "P", "P", "P", "P", "In", "In", "In", "In", "In", "P", "P", "P", "P", "P", "In", "In", "In", "In", "In", "P", "P", "P", "P", "P", "In", "In", "In", "In", "In", "P", "P", "P", "P", "P", "In", "In", "In", "In", "Ti", "In", "Ti", "P", "Ti", "Ti", "Ti", "Ti", "Ti", "Ti", "Ti", "Ti", "Ti", "P", "P", "P", "P", "P", "Ti", "Ti", "Ti", "Ti", "Ti", "Ti", "Ti", "Ti", "Ti", "Ti", "Ti", "Ti", "Ti", "Ti", "Ti", "Ti", "Ti", "Ti", "Ti", "Ti", "Ti", "Ti", "Ti", "Ti", "Ti", "Ti", "Ti", "Ti", "Ti", "Ti", "Ti", "Ti", "Ti", "Ti", "Ti", "Ti"], "cartesian_positions_angstrom": [[-2.342, 2.214, -15.737], [0.415, 1.428, -15.627], [-0.861, 7.056, -15.618], [-2.863, 4.991, -15.572], [-5.726, 5.563, -15.508], [-9.391, 9.093, -15.438], [-6.552, 8.27, -15.38], [-0.118, 4.346, -15.443], [-3.823, 7.7, -15.336], [2.4, 3.491, -15.364], [-8.718, 6.346, -15.286], [-7.336, 11.164, -15.27], [-2.107, 8.077, -13.696], [-1.735, 3.526, -13.779], [-0.302, 0.223, -13.601], [-8.154, 8.139, -13.425], [-3.965, 4.242, -13.231], [-1.41, 5.814, -13.156], [0.366, 2.534, -13.071], [-6.807, 6.187, -13.017], [1.632, 5.452, -13.124], [-5.937, 9.542, -12.948], [-10.566, 8.16, -12.914], [-8.867, 10.436, -12.91], [-4.123, 7.239, -12.513], [0.171, 6.594, -11.487], [-4.091, 9.429, -11.244], [-5.891, 3.983, -11.201], [-8.566, 7.724, -10.978], [-2.928, 5.481, -10.654], [-7.201, 10.577, -10.517], [1.94, 2.086, -10.567], [-1.467, 2.011, -10.406], [-5.813, 6.637, -10.199], [-10.387, 8.316, -9.026], [-6.493, 8.624, -8.842], [2.157, 4.104, -8.935], [-6.177, 4.289, -8.827], [-2.04, 4.0, -8.816], [0.015, -0.022, -7.419], [-4.184, 8.397, -7.47], [-8.452, 8.314, -7.278], [0.086, 4.225, -7.44], [-4.126, 4.125, -7.335], [0.025, 2.093, -5.95], [-8.368, 6.223, -5.879], [-8.354, 10.445, -5.893], [0.004, 6.231, -5.872], [-4.173, 6.295, -5.951], [-6.262, 10.436, -4.428], [-2.087, 6.262, -4.428], [-6.262, 6.262, -4.428], [2.087, 2.087, -4.428], [-2.087, 2.087, -4.428], [-10.436, 8.349, -2.952], [-6.262, 4.174, -2.952], [-6.262, 8.349, -2.952], [2.087, 4.174, -2.952], [-2.087, 4.174, -2.952], [-4.174, 8.349, -1.476], [0.0, 4.174, -1.476], [-4.174, 4.174, -1.476], [-8.349, 8.349, -1.476], [0.0, 0.0, -1.476], [-8.349, 6.262, 0.0], [0.0, 6.262, 0.0], [-4.174, 6.262, 0.0], [-8.349, 10.436, 0.0], [0.0, 2.087, 0.0], [-2.087, 6.262, 1.476], [2.087, 2.087, 1.476], [-2.087, 2.087, 1.476], [-6.262, 6.262, 1.476], [-6.262, 10.436, 1.476], [-6.262, 4.174, 2.952], [2.087, 4.174, 2.952], [-2.087, 4.174, 2.952], [-6.262, 8.349, 2.952], [-10.436, 8.349, 2.952], [0.0, 4.174, 4.428], [-8.349, 8.349, 4.428], [0.0, 0.0, 4.428], [-4.174, 4.174, 4.428], [-4.174, 8.349, 4.428], [-0.012, 6.255, 5.87], [-8.359, 10.444, 5.938], [0.079, 2.085, 5.952], [-4.288, 6.248, 5.879], [-8.32, 6.278, 5.978], [2.15, 2.086, 7.523], [-6.254, 6.24, 7.525], [-6.276, 10.55, 7.371], [-2.086, 2.015, 7.296], [-2.167, 6.173, 7.189], [-2.071, 4.158, 8.789], [2.087, 4.245, 8.917], [-5.985, 8.517, 8.864], [-1.936, 8.075, 8.837], [-10.343, 8.324, 9.161], [-0.23, 1.035, 10.418], [-7.868, 7.677, 10.376], [-0.024, 4.124, 10.434], [-3.992, 3.431, 10.418], [-2.36, 6.097, 10.418], [-3.858, 8.779, 10.487], [-6.482, 10.349, 10.71], [-4.647, 6.111, 10.837], [-10.197, 8.662, 11.649], [-0.508, 5.938, 12.68], [-2.088, 2.781, 12.752], [-5.278, 4.769, 12.776], [0.605, 2.443, 12.81], [-8.405, 6.181, 12.835], [3.835, 3.835, 12.887], [-3.713, 7.314, 12.954], [-7.574, 8.93, 12.993], [-6.53, 11.027, 13.217], [-2.636, 5.119, 13.308], [-9.682, 10.11, 13.46], [1.481, 4.697, 13.54], [-6.217, 6.931, 13.594], [-0.909, 3.998, 14.909], [-10.385, 8.509, 15.056], [-0.603, 1.203, 15.126], [-6.911, 5.072, 15.154], [-1.833, 6.707, 15.17], [-8.148, 10.675, 15.309], [-5.536, 9.863, 15.31], [-3.926, 4.523, 15.289], [1.747, 3.058, 15.373], [0.897, 6.122, 15.413], [-7.615, 7.762, 15.5], [-4.748, 7.191, 15.496], [-8.078, 6.278, 17.686], [-5.304, 5.63, 17.608], [-6.008, 8.441, 17.718], [-3.133, 7.735, 17.645], [-0.338, 7.103, 17.633], [-1.639, 2.313, 17.563], [1.092, 1.503, 17.618], [-2.383, 5.006, 17.494], [0.431, 4.318, 17.57], [3.221, 3.682, 17.667], [-6.563, 11.254, 17.633], [-8.773, 9.202, 17.675], [-6.798, 5.26, 19.992], [-4.002, 4.502, 19.882], [-4.642, 7.292, 19.954], [-1.847, 6.597, 19.918], [0.903, 5.873, 19.966], [-0.553, 1.022, 20.04], [-10.323, 8.647, 20.112], [-1.225, 3.758, 19.9], [1.575, 3.041, 20.012], [-8.186, 10.731, 20.061], [-5.4, 10.065, 20.081], [-7.538, 7.977, 20.135]]}, "structure_relaxed_in_r2scan": {"lattice_angstrom": [[4.174, 4.174, 0.0], [-12.523, 8.349, 0.0], [-0.13, 2.879, 37.806]], "species": ["Ti", "Ti", "Ti", "Ti", "Ti", "Ti", "Ti", "Ti", "Ti", "Ti", "Ti", "Ti", "P", "P", "P", "P", "Ti", "Ti", "Ti", "Ti", "Ti", "Ti", "Ti", "Ti", "Ti", "P", "P", "Ti", "Ti", "In", "In", "In", "In", "In", "P", "P", "P", "P", "P", "In", "In", "In", "In", "In", "P", "P", "P", "P", "P", "In", "In", "In", "In", "In", "P", "P", "P", "P", "P", "In", "In", "In", "In", "In", "P", "P", "P", "P", "P", "In", "In", "In", "In", "In", "P", "P", "P", "P", "P", "In", "In", "In", "In", "In", "P", "P", "P", "P", "P", "In", "In", "In", "In", "In", "P", "P", "P", "P", "P", "In", "In", "In", "In", "Ti", "In", "Ti", "P", "Ti", "Ti", "Ti", "Ti", "Ti", "Ti", "Ti", "Ti", "Ti", "P", "P", "P", "P", "P", "Ti", "Ti", "Ti", "Ti", "Ti", "Ti", "Ti", "Ti", "Ti", "Ti", "Ti", "Ti", "Ti", "Ti", "Ti", "Ti", "Ti", "Ti", "Ti", "Ti", "Ti", "Ti", "Ti", "Ti", "Ti", "Ti", "Ti", "Ti", "Ti", "Ti", "Ti", "Ti", "Ti", "Ti", "Ti", "Ti"], "cartesian_positions_angstrom": [[-2.28, 2.193, -15.732], [0.462, 1.431, -15.559], [-0.822, 7.056, -15.604], [-2.851, 5.03, -15.569], [-5.678, 5.539, -15.526], [-9.366, 9.14, -15.472], [-6.537, 8.274, -15.413], [-0.115, 4.356, -15.43], [-3.804, 7.698, -15.35], [2.395, 3.463, -15.358], [-8.696, 6.363, -15.381], [-7.354, 11.193, -15.302], [-2.092, 8.087, -13.717], [-1.745, 3.548, -13.744], [-0.401, 0.24, -13.516], [-8.162, 8.129, -13.463], [-3.969, 4.211, -13.183], [-1.444, 5.835, -13.111], [0.315, 2.527, -12.984], [-6.906, 6.144, -13.051], [1.534, 5.524, -13.115], [-5.957, 9.582, -13.033], [-10.599, 8.228, -12.976], [-8.857, 10.397, -12.894], [-4.144, 7.214, -12.546], [0.116, 6.567, -11.42], [-4.149, 9.39, -11.26], [-5.929, 4.063, -11.183], [-8.596, 7.708, -11.038], [-2.939, 5.564, -10.611], [-7.142, 10.528, -10.534], [1.943, 2.048, -10.544], [-1.441, 2.043, -10.437], [-5.827, 6.699, -10.25], [-10.403, 8.286, -9.007], [-6.449, 8.625, -8.794], [2.172, 4.114, -8.959], [-6.19, 4.289, -8.804], [-2.051, 4.021, -8.826], [-0.003, -0.031, -7.407], [-4.184, 8.398, -7.442], [-8.453, 8.291, -7.299], [0.097, 4.231, -7.464], [-4.121, 4.123, -7.334], [0.018, 2.1, -5.948], [-8.362, 6.225, -5.861], [-8.355, 10.428, -5.888], [0.005, 6.229, -5.868], [-4.17, 6.288, -5.931], [-6.262, 10.436, -4.428], [-2.087, 6.262, -4.428], [-6.262, 6.262, -4.428], [2.087, 2.087, -4.428], [-2.087, 2.087, -4.428], [-10.436, 8.349, -2.952], [-6.262, 4.174, -2.952], [-6.262, 8.349, -2.952], [2.087, 4.174, -2.952], [-2.087, 4.174, -2.952], [-4.174, 8.349, -1.476], [0.0, 4.174, -1.476], [-4.174, 4.174, -1.476], [-8.349, 8.349, -1.476], [0.0, 0.0, -1.476], [-8.349, 6.262, 0.0], [0.0, 6.262, 0.0], [-4.174, 6.262, 0.0], [-8.349, 10.436, 0.0], [0.0, 2.087, 0.0], [-2.087, 6.262, 1.476], [2.087, 2.087, 1.476], [-2.087, 2.087, 1.476], [-6.262, 6.262, 1.476], [-6.262, 10.436, 1.476], [-6.262, 4.174, 2.952], [2.087, 4.174, 2.952], [-2.087, 4.174, 2.952], [-6.262, 8.349, 2.952], [-10.436, 8.349, 2.952], [0.0, 4.174, 4.428], [-8.349, 8.349, 4.428], [0.0, 0.0, 4.428], [-4.174, 4.174, 4.428], [-4.174, 8.349, 4.428], [-0.003, 6.254, 5.868], [-8.35, 10.441, 5.933], [0.076, 2.084, 5.948], [-4.28, 6.248, 5.865], [-8.33, 6.272, 5.962], [2.16, 2.089, 7.531], [-6.256, 6.248, 7.497], [-6.274, 10.511, 7.397], [-2.08, 1.999, 7.317], [-2.167, 6.151, 7.19], [-2.05, 4.143, 8.801], [2.112, 4.248, 8.956], [-5.939, 8.433, 8.853], [-1.882, 8.103, 8.788], [-10.373, 8.321, 9.151], [-0.25, 1.122, 10.46], [-7.862, 7.696, 10.37], [-0.013, 4.149, 10.464], [-3.94, 3.453, 10.463], [-2.314, 6.188, 10.352], [-3.723, 8.857, 10.497], [-6.356, 10.282, 10.603], [-4.586, 6.087, 10.821], [-10.217, 8.679, 11.582], [-0.548, 5.951, 12.679], [-2.112, 2.742, 12.785], [-5.347, 4.792, 12.711], [0.554, 2.433, 12.842], [-8.391, 6.185, 12.804], [3.82, 3.892, 12.908], [-3.734, 7.328, 12.908], [-7.607, 8.941, 12.946], [-6.522, 11.035, 13.144], [-2.664, 5.096, 13.304], [-9.695, 10.146, 13.395], [1.442, 4.681, 13.566], [-6.223, 6.971, 13.556], [-0.939, 3.957, 14.937], [-10.439, 8.553, 14.999], [-0.603, 1.199, 15.162], [-6.906, 5.087, 15.144], [-1.877, 6.672, 15.208], [-8.144, 10.692, 15.3], [-5.514, 9.892, 15.293], [-3.986, 4.461, 15.285], [1.723, 3.041, 15.386], [0.852, 6.07, 15.458], [-7.579, 7.818, 15.512], [-4.74, 7.256, 15.466], [-8.063, 6.303, 17.66], [-5.288, 5.683, 17.547], [-6.0, 8.507, 17.694], [-3.104, 7.785, 17.61], [-0.368, 7.128, 17.628], [-1.678, 2.318, 17.574], [1.06, 1.481, 17.602], [-2.395, 5.026, 17.472], [0.364, 4.3, 17.576], [3.168, 3.688, 17.633], [-6.573, 11.286, 17.597], [-8.811, 9.189, 17.621], [-6.791, 5.29, 19.996], [-4.025, 4.499, 19.911], [-4.636, 7.299, 19.954], [-1.855, 6.608, 19.937], [0.87, 5.881, 20.023], [-0.559, 1.046, 20.024], [-10.34, 8.669, 20.06], [-1.235, 3.725, 19.969], [1.557, 3.047, 20.026], [-8.174, 10.741, 19.987], [-5.402, 10.102, 20.078], [-7.571, 7.978, 20.15]]}}], "notes_on_the_results": {"notes": ["in cells 1, 2, 3 and 4 the two interfaces together are rich in the semiconductor's anions, as the search could choose among a face's endings and add atoms; a real contact with fewer to draw on could have another barrier", "the chemical potentials given are in the middle of the range that the two crystals allow; the search could add or remove atoms at those, as if from a reservoir, and the interface energy includes what that gained; had the two crystals been their only source, with pure elements left over, the same cells would give about −1.4 J/m², or less if those elements reacted in turn", "at electron barriers under 0.09 eV the Fermi level is inside r²SCAN's own conduction band, whose electrons may hold the barrier up", "in all of its cells the two crystals have mixed, so the interface isn't abrupt: the barrier there is that of the mixed layer found, and not of the contact's own crystal and face, and the interface energy includes the heat of that reaction, as far as this thin cell and short search let it go"]}, "run_times": ["structure search with the learned potential PET-MAD, 6 runs (98 to 189 atoms): 493 to 684 s each on 16 vCPUs (AMD EPYC, Intel Xeon).", "r²SCAN relaxation in our DFT code, 4 runs (98 to 158 atoms): 99 to 935 s each on 16 vCPUs (AMD EPYC).", "r²SCAN single point in our DFT code (157 atoms): 341 s on 60 vCPUs (AMD EPYC).", "r²SCAN single point in our DFT code, 3 runs (98 to 158 atoms): 143 to 260 s each on 16 vCPUs (AMD EPYC, Intel Xeon)."]}